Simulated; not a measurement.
{"formula": "ZrNiIr2", "space_group": "P4/mmm", "property": "relaxed structure and formation energy", "method": {"name": "r²SCAN", "program": "dft", "known_error": "On alloys and other crystals with few anions or none in our tests, it missed measured formation enthalpies by 0.05 eV per atom and volumes by 1.5% on average. Its competing phases and elements may have used any of our builds. Put on one zero, their energies agreed within 0.13 meV per atom in nine of ten, but about one magnetic run in fifty ended in another state."}, "notes": ["A learned potential took the relaxation's first steps, and DFT finished it. No distortion of lower symmetry was looked for, except any that an order of spins or orbitals brings, so the crystal may be unstable against one.", "The values with spin–orbit coupling rest on a further run, with no atom moved. All the others leave it out.", "The hull is built from a list of measured and predicted phases of these elements, in the same method. Most of those were relaxed by a learned potential and then loosely by DFT, which in a few left the potential's cell as it was.", "In our tests the cohesive energies of 22 transition metals missed by 0.4 eV per atom on average, and a compound carries its elements' errors in proportion.", "The states at the Fermi level are averaged over about 0.1 eV.", "The formation energy is relative to ω-Zr (lower in r²SCAN than its usual form), ferromagnetic fcc Ni and fcc Ir.", "Our list of phases has no other structure of this formula, so none was compared."], "values": {"formation_energy_eV_per_atom": -0.662, "energy_above_hull_meV_per_atom": 19, "cohesive_energy_eV_per_atom": 6.81, "band_gap_eV": 0.0, "states_at_fermi_level_per_eV_per_atom": 0.7, "unenhanced_sommerfeld_coefficient_mJ_per_K2_per_mol_of_atoms": 1.65, "density_g_per_cm3": 15.08, "volume_Å3_per_atom": 14.71, "magnetic_order": "none", "formation_energy_with_spin_orbit_eV_per_atom": -0.659, "band_gap_with_spin_orbit_eV": 0.0, "states_at_fermi_level_with_spin_orbit_per_eV_per_atom": 0.68, "dimensions_of_bonding": 3, "is_polar": false, "nearest_neighbours_Å": {"Ni–Ir": 2.74, "Zr–Ir": 2.74}, "neighbours": {"Zr": "8 Ir at 2.74 Å and 4 Ni at 2.78 Å [cuboctahedron]", "Ni": "8 Ir at 2.74 Å and 4 Zr at 2.78 Å [cuboctahedron]", "Ir": "4 Zr at 2.74 Å, 4 Ni at 2.74 Å and 4 Ir at 2.78 Å [cuboctahedron]"}, "shortest_distances_of_other_pairs_Å": {"Zr–Zr": 3.81, "Ni–Ni": 3.81}, "lowest_mixture_of_other_formulas": [{"formula": "ZrIr3", "space_group": "Pm-3m", "share_of_atoms": 0.667, "formation_energy_eV_per_atom": -0.802, "structure_is_from": "the Materials Project"}, {"formula": "ZrNi3", "space_group": "P6_3/mmc", "share_of_atoms": 0.333, "formation_energy_eV_per_atom": -0.441, "structure_is_from": "the Materials Project"}], "energy_above_that_mixture_meV_per_atom": 19}, "structure": {"cell": {"a": 3.929, "c": 3.812}, "sites": [["Zr", "1a", 0, 0, 0], ["Ni", "1c", 0.5, 0.5, 0], ["Ir", "2e", 0, 0.5, 0.5]], "relaxed_in": "r²SCAN", "before_relaxation": {"source": "a calculated one from the Alexandria database", "space_group": "P4/mmm", "cell": {"a": 3.948, "c": 3.876}, "sites": [["Zr", "1a", 0, 0, 0], ["Ni", "1c", 0.5, 0.5, 0], ["Ir", "2e", 0, 0.5, 0.5]]}}, "notes_on_the_results": {"notes": ["No lower state came from starting with parallel or opposed spins."]}, "run_times": {"relaxation_and_ground_state": ["The learned potential PET-OMat, first guess at the structure, which DFT may not use (4 atoms): 12 s on 4 vCPUs (AMD EPYC).", "r²SCAN single point, 11 runs: from 6 s (4 atoms, 640 k-points, light settings) to 17 s (8 atoms, 320 k-points, spin-polarised, light settings) on 4 vCPUs (AMD EPYC), summing to 2.0 min.", "r²SCAN relaxation (4 atoms, 600 k-points, 4 steps): 12 s on 4 vCPUs (AMD EPYC).", "r²SCAN relaxation (4 atoms, 3,528 k-points, 6 steps): 13 s on 16 vCPUs (AMD EPYC).", "r²SCAN single point with band energies (4 atoms, 686 k-points, bands at 333 k-points): 14 s on 4 vCPUs (AMD EPYC).", "r²SCAN single point with density of states (4 atoms, 2,304 k-points): 14 s on 4 vCPUs (AMD EPYC).", "r²SCAN+SOC single point with density of states (4 atoms, 2,304 k-points): 13 s on 16 vCPUs (AMD EPYC).", "Together these used 18 vCPU-minutes."]}}